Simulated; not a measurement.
{"formula": "Y2UPuO8", "space_group": "Pmmm", "property": "Bader charges", "method": {"name": "r²SCAN+U (U = 1 eV on uranium and 1 eV on Pu), with Bader's analysis of the density", "program": "our DFT code", "known_error": "In our tests on over 100 crystals, our DFT code's and VASP's mean charges of an element differed by 0.01 e in the median, and by about 0.3 e at most, in perchlorates, where our DFT code's match a calculation with all the electrons."}, "notes": ["Sites are numbered by element in the order of the structure's list, and are given only where an element's atoms differ by 0.05 e or more.", "A Bader charge is not an oxidation state: in a salt it's usually smaller, and in an alloy it also counts how the atoms share the space.", "Our own script averages the atoms' charges, and gives any maximum of the density on a bond between two like atoms of a non-metal or metalloid to those atoms.", "The values leave out spin–orbit coupling.", "The remaining notes are on the crystal's structure and ground state.", "In our tests on UO₂, CeO₂ and CeF₃, the gap in r²SCAN+U was about 1 to 3 eV too narrow (against the measured gaps in Chen and Kaltsoyannis, J. Phys. Chem. C 126, 11426, 2022; Lukens et al., Chemical Science, 2023; and Itoh et al., Journal of Luminescence, 2009).", "With spin–orbit coupling a gap in r²SCAN+U is usually too narrow, so it needn't be nearer the real one than the gap without.", "r²SCAN+U can choose the wrong magnetic order, or give one to a crystal that really has none.", "With a U, an order of the f orbitals can distort a crystal far more than it really does."], "caution": "The crystal's structure or ground state is in some doubt; see the notes after the results.", "values": {"mean_charges_e": {"Y": 2.27, "U": 3.01, "Pu": 2.51, "O": -1.26}, "charges_of_unlike_sites_e": {"O1": -1.22, "O2": -1.32, "O3": -1.24}, "mean_basin_volumes_Å3": {"Y": 11.8, "U": 13.7, "Pu": 15.3, "O": 12.4}}, "structure": {"cell": {"a": 3.788, "b": 5.344, "c": 7.506}, "sites": [["Y", "2q", 0, 0, 0.2511], ["U", "1f", 0.5, 0.5, 0], ["Pu", "1h", 0.5, 0.5, 0.5], ["O", "2m", 0, 0.268, 0], ["O", "2n", 0, 0.2535, 0.5], ["O", "4v", 0.5, 0.2606, 0.2326]], "relaxed_in": "r²SCAN+U (U = 1 eV on uranium and 1 eV on Pu)", "starting_structure": "a calculated one from the Alexandria database"}, "ground_state": {"method": "r²SCAN+U", "program": "our DFT code", "energy_above_hull_meV_per_atom": 8, "magnetic_order": "ferromagnetic", "kind_of_order_is_decided_in_this_method": false}, "notes_on_the_results": {"notes": ["The remaining notes are on the crystal's structure and ground state.", "The crystal's relaxation began in space group P2/m with 12 atoms in the primitive cell, and ended within 0.03 Å of the higher symmetry of space group Pmmm.", "The ground state's moments on plutonium are the spins alone, without the orbital moments that spin–orbit coupling brings. The real moments on plutonium, and their order, may be quite different, or they may vanish.", "The magnetic order is undecided, since the lowest states are too close to rank with confidence.", "The gap depends on the order: in r²SCAN+U and on the same k-points, another state, with opposed spins and no net moment, has a gap that is 0.10 eV wider.", "An order of the f orbitals shifts atoms by up to 0.01 Å, which is averaged out in the structure that is given."]}, "run_times": {"this_property": ["Our DFT code, r²SCAN+U single point with Bader charges (12 atoms, 256 k-points, spin-polarised): 66 s on 16 vCPUs (Intel Xeon)."]}}